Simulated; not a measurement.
{"formula": "Ag2WO4", "space_group": "Pnnm", "property": "a structure, formation energy and energy above competing phases from up to four learned potentials", "method": {"name": "a look by learned potentials, starting from the crystal as relaxed in r²SCAN", "program": "UPET 0.3.1; MACE 0.3.16; ASE 3.30", "run_in": "the learned potential PET-MAD", "as_run": ["Learned potentials relaxed the crystal again, with its symmetry kept, so the structure and all values here come from their relaxations and not from DFT's. They give no moments and no gap. This is PET-MAD's structure."], "in_general": "Up to four learned potentials, and not DFT, relax the crystal, its elements and its likeliest competing phases: PET-MAD 1.6 and PET-OMATPES, which learned r²SCAN, and PET-OMat and MACE-MPA-0, which learned PBE. The first that suits it gives the values. None has dispersion or tells magnetic orders apart. For nine in ten dense, nonmagnetic crystals, volume was within 1% of r²SCAN's, and energy above competing phases within 25 meV per atom. ASE relaxes each structure, and our own scripts compare their energies. A gas is taken as a solid, with a fixed correction to r²SCAN's gas in the potentials that learned that functional."}, "notes": ["potential | learned from | space group | volume (Å³ per atom) | formation energy (eV per atom) | height above the lowest mixture (meV per atom) | height above the formula's lowest other listed structure (meV per atom)", "Fixed settings of the potentials' relaxations of a crystal and its competing phases, unless a run says otherwise: BFGS moves the atoms and the cell together, in steps of up to 0.15 Å, until the forces are under 0.003 eV/Å or ten energies in a row lie within 0.04 meV per atom. It stops after 300 steps, or fewer in a cell of over 20 atoms, and has then settled only if its energy moved by under 2 meV per atom in the last fifth of those steps."], "values": {"volume_in_a_learned_potential_at_its_own_relaxed_structure_in_Å³_per_atom": 13.65, "formation_energy_in_a_learned_potential_at_its_own_relaxed_structures_in_eV_per_atom": -1.415, "energy_above_competing_phases_in_a_learned_potential_at_its_own_relaxed_structures_in_meV_per_atom": -8}, "structure": {"cell": {"a": 6.169, "b": 10.136, "c": 12.125}, "sites": [["Ag", "2a", 0, 0, 0], ["Ag", "2c", 0, 0.5, 0], ["Ag", "4e", 0, 0, 0.2818], ["Ag", "8h", 0.0117, 0.2456, 0.1491], ["W", "4f", 0, 0.5, 0.3558], ["W", "4g", 0.4858, 0.7262, 0], ["O", "4g", 0.2961, 0.3896, 0], ["O", "4g", 0.3391, 0.916, 0], ["O", "8h", 0.1655, 0.6535, 0.3896], ["O", "8h", 0.1823, 0.1748, 0.3867], ["O", "8h", 0.1857, 0.4228, 0.2637]], "relaxed_in": "r²SCAN", "starting_structure": "a calculated one from the Materials Project"}, "notes_on_the_results": {"notes": ["Learned potentials relaxed the crystal again, with its symmetry kept, so the structure and all values here come from their relaxations and not from DFT's. They give no moments and no gap. This is PET-MAD's structure.", "Relaxed Ag₂WO₄: space group Pnnm, 56 atoms in the primitive cell, 13.65 Å³ per atom, 8.05 g/cm³", "{\"group\": \"Pnnm\", \"cell\": {\"a\": 6.116, \"b\": 10.278, \"c\": 12.163}, \"sites\": [[\"Ag\", \"2a\", 0, 0, 0], [\"Ag\", \"2c\", 0, 0.5, 0], [\"Ag\", \"4e\", 0, 0, 0.2901], [\"Ag\", \"8h\", 0.0099, 0.241, 0.1552], [\"W\", \"4f\", 0, 0.5, 0.3548], [\"W\", \"4g\", 0.4867, 0.7301, 0], [\"O\", \"4g\", 0.2914, 0.383, 0], [\"O\", \"4g\", 0.3387, 0.9159, 0], [\"O\", \"8h\", 0.1668, 0.6506, 0.3896], [\"O\", \"8h\", 0.1803, 0.1766, 0.3869], [\"O\", \"8h\", 0.1855, 0.4225, 0.263]]}", "Neighbours: Ag1 has 6 O (2 at 2.24 and 4 at 2.89 Å, the nearest two 180° apart) and 4 Ag at 3.11 Å. Ag2 has 6 O (2 at 2.15 and 4 at 3.00 Å, the nearest two 180° apart) [4 more O at 3.49 Å]. Ag3 has 4 O (2 at 2.18 and 2 at 2.43 Å) and 2 Ag at 2.97 Å [AgO₄, with angles of 91, 106, 122 and 146°]. Ag4 has 6 O at 2.25 to 3.08 Å and 2 Ag at 2.97 and 3.11 Å [2 more O at 3.25 to 3.27 Å]. W1 has 6 O (2 at 1.78, 2 at 1.90 and 2 at 2.20 Å) [WO₆ octahedron, uneven bonds, angles 73 to 102°]. W2 has 6 O (3 at 1.79 to 1.80 and 3 at 2.11 to 2.13 Å) [WO₆ octahedron, uneven bonds, angles 73 to 103°]. O1 has 1 W at 1.79 Å and 3 Ag (1 at 2.15 and 2 at 2.94 Å). O2 has 3 W (1 at 2.11 and 2 at 2.20 Å) and 1 Ag at 2.24 Å. O3 has 2 W at 1.90 and 2.13 Å and 2 Ag at 2.25 and 2.89 Å. O4 has 1 W at 1.80 Å and 4 Ag (2 at 2.25 to 2.43 and 2 at 3.00 to 3.08 Å). O5 has 1 W at 1.78 Å and 3 Ag (1 at 2.18, 1 at 2.52 and 1 at 2.78 Å). The shortest W–W distance is 3.29 Å and Ag–W 3.48 Å.", "PET-MAD | r²SCAN | Pnnm | 13.65 | −1.415 | −8 | −7", "PET-OMATPES | r²SCAN | Pnnm | 13.49 | −1.372 | −11 | 0", "PET-OMat | PBE | Pnnm | 14.34 | not given | not given | 0", "MACE-MPA-0 | PBE | Pnnm | 15.15 | not given | not given | −6", "Each potential's energies are on its own scale. It relaxed the elements too, and the listed phases that were likeliest to compete: 14 compounds of other formulas and one other structure of this formula. In PET-MAD the energy above these competing phases is −8 meV per atom, which is the height above the mixture.", "PET-OMat and MACE-MPA-0 learned the oxides and fluorides of W with a Hubbard U and the metal without, so those energies can't be compared. Given the above, the following numbers count as no result, and can be far off. PET-OMat gave a formation energy of −0.338 eV per atom and a height of 44 meV per atom above the lowest mixture. MACE-MPA-0 gave a formation energy of −0.273 eV per atom and a height of 32 meV per atom above the lowest mixture.", "In PET-MAD and PET-OMATPES, the lowest mixture is 79% Ag₂W₂O₇ (from the Materials Project, space group P-1) and 21% Ag₂O (from our own calculations, space group Cmce), by atoms. In PET-OMat, it is 57% WO₃ (from the Materials Project, space group Pm-3m, relaxed from P-42_1m) and 43% Ag₂O (from our own calculations, space group Cmce), by atoms. In MACE-MPA-0, it is 57% WO₃ (from the Materials Project, space group P-1) and 43% Ag₂O (from the Materials Project, space group Pn-3m), by atoms. In PET-MAD and MACE-MPA-0, the formula's lowest other listed structure is Ag₂WO₄ (from the Materials Project, space group Pnn2). In PET-OMATPES and PET-OMat, it is Ag₂WO₄ (from the Materials Project, space group Pnnm, relaxed from Pnn2).", "Relaxing the crystal took 27 steps in PET-MAD, 27 steps in PET-OMATPES (from PET-MAD's result), 35 steps in PET-OMat and 45 steps in MACE-MPA-0."]}, "run_times": {"this_calculation": ["The learned potentials MACE-MPA-0, PET-MAD, PET-OMat and PET-OMATPES, relaxation in each, 22 runs: from 12 s (6 atoms) to 3.0 min (56 atoms) on 4 vCPUs, summing to 21 min."]}}